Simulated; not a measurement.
{"formula": "Cs3Bi2Br9", "space_group": "P-3m1", "property": "point defect", "of": {"defect": "Sn on Bi's site"}, "method": {"name": "HSE06 supercell at one k-point, with the atoms held where r²SCAN+rVV10 left them after a search in PBEsol, and corrected for its size", "program": "VASP 6.6.1, with our DFT code for the band gap and the permittivities, and pydefect 0.10.1 for the correction", "known_error": "Twenty donors' levels were 0.13 eV from measured ones on average, but the eight deeper than 0.1 eV were 0.3 off and the worst 1.2; it binds localised holes less deeply than our study in r²SCAN, by up to 2 eV in the widest gaps."}, "notes": ["Only the nearest neighbours are listed, so longer bonds may be left out.", "The remaining notes are on the crystal's structure and ground state.", "Without spin–orbit coupling, the gap in r²SCAN+rVV10 of a compound of Pb, Bi or Po can be far wider than the real one, as it is in PbTe and Bi₂Te₃.", "With spin–orbit coupling a gap in r²SCAN+rVV10 is usually too narrow, so it needn't be nearer the real one than the gap without."], "caution": "Some of these results are doubtful; see the notes after them.", "values": {"host_band_gap_eV": 3.13, "stable_charges": [1, 0, -1], "transition_levels": [{"charges": "+1/0", "above_valence_band_eV": 1.45, "below_conduction_band_eV": 1.68}, {"charges": "0/-1", "above_valence_band_eV": 1.56, "below_conduction_band_eV": 1.57}]}, "structure": {"cell": {"a": 7.896, "c": 9.798}, "sites": [["Cs", "1a", 0, 0, 0], ["Cs", "2d", "1/3", "2/3", 0.336], ["Bi", "2d", "1/3", "2/3", 0.8068], ["Br", "3e", 0.5, 0, 0], ["Br", "6i", 0.1638, 0.8362, 0.6593]], "relaxed_in": "r²SCAN+rVV10", "starting_structure": "a measured one from the Crystallography Open Database"}, "ground_state": {"method": "r²SCAN+rVV10", "program": "our DFT code", "energy_above_hull_meV_per_atom": 0, "magnetic_order": "none"}, "notes_on_the_results": {"notes": ["Charges from +1 to −1 were calculated, in a supercell of 56 atoms whose images lie 9.8 Å apart. There, at one mean-value k-point, away from Γ, VASP relaxed nine defect structures with PBEsol, and then, with r²SCAN+rVV10, the best at each charge that the defect held. A relaxation stops, often at its first step in the second functional, once it is predicted to gain under 4 meV more in the first or 8 meV in the second, and that gain is counted. One that runs out of steps may have up to 50 meV left. The size correction (after Kumagai and Oba) uses a static permittivity taken as 9.5 to 9.7 by axis. In our DFT code's perturbation theory with r²SCAN a polar vibration is too near zero in frequency to fix the permittivity, and that vibration is taken as real and very soft.", "VASP then ran HSE06 on four of the defect's structures and on the perfect cell, with the atoms held. Those are the states that were stable in r²SCAN or might become so, and the hybrid hasn't tested any other charge. The valence-band top is the perfect cell's highest level, moved by r²SCAN's step from its k-point to the true top, and the gap of 3.1 eV is HSE06's by our DFT code. These values leave out spin–orbit coupling, which narrows the ground state's gap by 0.85 eV.", "As the Fermi level rises through the gap, the defect's charge goes from +1 to 0, then −1. (+1/0) lies 1.45 eV above the valence-band top and 1.68 eV below the conduction-band bottom. (0/−1) lies 1.56 eV above the valence-band top and 1.57 eV below the conduction-band bottom.", "Counting from the valence-band top, the study from r²SCAN+rVV10's energies, in the same gap, has (+1/0) unsettled at 1.01 eV; (0/−1) at 1.85 eV. That study's energy at a charge of 0 isn't plain r²SCAN's, whose self-interaction tends to spread a carrier. The trapped hole's energy is taken from its orbital, as calculated in the same structure without that carrier.", "At a charge of −1, it has 6 Br at 2.75 to 3.05 Å, where Bi had 6 Br at 2.73 to 2.96 Å. At a charge of 0, with one unpaired electron and 35% of the atoms' spin on one Sn, it has 6 Br at 2.65 to 2.91 Å, where Bi had 6 Br at 2.73 to 2.96 Å. At a charge of +1, it has 6 Br at 2.57 to 2.70 Å, where Bi had 6 Br at 2.73 to 2.96 Å.", "With self-interaction taken out, the study in r²SCAN traps a hole 1.85 eV from the valence-band top, at a charge of 0. Methods can differ by half an eV or more on such a carrier, even on one structure.", "The charge 0 is stable by only 0.06 eV, which is within this method's error, so it may not be stable at all. In such a compound of Bi, HSE06's gap may be too wide as well as too narrow, and the levels' depths err with it.", "Another form of this crystal is 4 meV per atom lower, so this one may be unstable to a distortion that this supercell can't hold."]}, "run_times": {"this_property": ["Our DFT code, r²SCAN single point, 2 runs (14 atoms): 8 s (18 k-points) and 23 s (100 k-points) on 4 vCPUs (AMD EPYC).", "Our DFT code, r²SCAN single point with band energies (14 atoms, 18 k-points, bands at 45 k-points): 11 s on 16 vCPUs (AMD EPYC).", "Our DFT code, r²SCAN single point with band energies (14 atoms, 18 k-points, bands at 15 k-points): 18 s on 4 vCPUs (AMD EPYC).", "Our DFT code, HSE06 single point with band energies (14 atoms, 18 k-points, bands at 2 k-points): 85 s on 16 vCPUs (Intel Xeon).", "Our DFT code, r²SCAN single point with band energies (14 atoms, 36 k-points, bands at 4 k-points): 14 s on 4 vCPUs (Intel Xeon).", "Our DFT code, r²SCAN DFPT Γ-point phonons, permittivity and Born charges with their ground state (14 atoms, 36 k-points, further k-points of its own for the field's response): 56 s on 16 vCPUs (Intel Xeon).", "pydefect, finite-size charge corrections, 17 runs: 2 to 3 s each on 4 vCPUs (AMD EPYC), summing to 40 s.", "Its runs, timed or not, include those on the perfect crystal, and the semilocal search for the defect's structures."]}}